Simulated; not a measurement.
{"formula": "Sc2Al", "space_group": "P6_3/mmc", "property": "Bader charges", "method": {"name": "r²SCAN, with Bader's analysis of the density", "program": "our DFT code", "known_error": "In our tests on over 100 crystals, our DFT code's and VASP's mean charges of an element differed by 0.01 e in the median, and by about 0.3 e at most, in perchlorates, where our DFT code's match a calculation with all the electrons."}, "notes": ["A Bader charge is not an oxidation state: in a salt it's usually smaller, and in an alloy it also counts how the atoms share the space.", "Our own script averages the atoms' charges, and gives any maximum of the density on a bond between two like atoms of a non-metal or metalloid to those atoms.", "Electrons between the atoms, as in an electride, count as an atom's unless the density has a maximum there."], "caution": "The crystal's structure or ground state is in some doubt; see the notes after the results.", "structure": {"cell": {"a": 4.89, "c": 6.166}, "sites": [["Sc", "2a", 0, 0, 0], ["Sc", "2c", "1/3", "2/3", 0.25], ["Al", "2d", "1/3", "2/3", 0.75]], "relaxed_in": "r²SCAN", "starting_structure": "a calculated one from the Materials Project"}, "values": {"mean_charges_e": {"Sc": 1.21, "Al": -2.41}, "mean_basin_volumes_Å3": {"Sc": 14.1, "Al": 35.7}}, "ground_state": {"method": "r²SCAN", "program": "our DFT code", "energy_above_hull_meV_per_atom": 0, "magnetic_order": "ferromagnetic"}, "notes_on_the_results": {"notes": ["The remaining notes are on the crystal's structure and ground state.", "DFT often gives a metal weak moments that the real one lacks, so this one's may not be real."]}, "run_times": {"this_property": ["Our DFT code, r²SCAN single point with Bader charges (6 atoms, 800 k-points, spin-polarised): 48 s on 4 vCPUs (Intel Xeon)."]}}